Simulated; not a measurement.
{"formula": "ScI3", "space_group": "R-3", "property": "point defect", "of": {"defect": "interstitial H"}, "method": {"name": "HSE06 supercell at one k-point, with the atoms held where r²SCAN+rVV10 left them after a search in PBEsol, and corrected for its size", "program": "VASP 6.6.1, with our DFT code for the band gap and the permittivities, and pydefect 0.10.1 for the correction", "known_error": "Hydrogen's levels were 0.09 eV from measured ones on average in eight semiconductors, though in wide gaps it came out deep where a shallow state is also seen."}, "notes": ["Charges from +1 to −1 were calculated, in a supercell of 48 atoms whose images lie 12.9 Å apart. There, at one mean-value k-point, away from Γ, VASP relaxed eleven defect structures with PBEsol, and then, with r²SCAN+rVV10, the best at each charge that the defect held. A relaxation stops, often at its first step in the second functional, once it is predicted to gain under 4 meV more in the first or 8 meV in the second, and that gain is counted. One that runs out of steps may have up to 50 meV left. The size correction (after Kumagai and Oba) uses a static permittivity of 5.0 to 10.1 by axis.", "Only the nearest neighbours are listed, so longer bonds may be left out.", "The remaining notes are on the crystal's structure and ground state.", "The gap of a halide in r²SCAN+rVV10 is typically 25 to 35% too narrow, by our tests.", "With spin–orbit coupling a gap in r²SCAN+rVV10 is usually too narrow, so it needn't be nearer the real one than the gap without."], "caution": "Some of these results are doubtful; see the notes after them.", "structure": {"cell": {"a": 7.173, "c": 20.402}, "sites": [["Sc", "6c", 0, 0, 0.1664], ["I", "18f", 0.0007, 0.3459, 0.4182]], "relaxed_in": "r²SCAN+rVV10", "starting_structure": "a calculated one from the Materials Cloud three-dimensional crystals database, as copied in the data set Massive Atomic Diversity"}, "values": {"host_band_gap_eV": 3.04, "stable_charges": [1, -1], "transition_levels": [{"charges": "+1/-1", "above_valence_band_eV": 1.63, "below_conduction_band_eV": 1.41}]}, "ground_state": {"method": "r²SCAN+rVV10", "program": "our DFT code", "energy_above_hull_meV_per_atom": 0, "magnetic_order": "none"}, "notes_on_the_results": {"notes": ["VASP then ran HSE06 on three of the defect's structures and on the perfect cell, with the atoms held. Those are the states that were stable in r²SCAN or might become so, and the hybrid hasn't tested any other charge. The valence-band top is the perfect cell's highest level, moved by r²SCAN's step from its k-point to the true top, and the gap of 3.0 eV is HSE06's by our DFT code. These values leave out spin–orbit coupling, which narrows the ground state's gap by 0.35 eV.", "As the Fermi level rises through the gap, the defect's charge goes from +1 to −1. (+1/−1) lies 1.63 eV above the valence-band top and 1.41 eV below the conduction-band bottom. It takes more than one electron at once (negative U), and there the charge 0 lies 0.62 eV higher.", "Counting from the valence-band top, the study from r²SCAN+rVV10's energies, in the same gap, has (+1/−1) at 1.58 eV.", "At a charge of +1, it has 1 I at 1.73 Å. At a charge of −1, it has 2 Sc at 1.88 Å.", "HSE06 often makes so wide a gap too narrow, by a few tenths of an eV or, in the widest, by over 2 eV, so levels may lie further from one edge or both than is given, and one just inside the true gap may be missed."]}, "run_times": {"this_property": ["Our DFT code, r²SCAN single point, 2 runs (8 atoms): 8 s (50 k-points) and 11 s (162 k-points) on 4 vCPUs (AMD EPYC).", "Our DFT code, r²SCAN single point with band energies, 3 runs (8 atoms, 50 k-points): from 12 s (bands at 19 k-points) to 16 s (bands at 41 k-points) on 4 vCPUs (AMD EPYC), summing to 41 s.", "Our DFT code, HSE06 single point with band energies (8 atoms, 50 k-points, bands at 3 k-points): 2.4 min on 16 vCPUs (Intel Xeon).", "Our DFT code, r²SCAN single point with band energies (8 atoms, 4×4×4 k-mesh, bands at 4 k-points): 8 s on 4 vCPUs (Intel Xeon).", "Our DFT code, r²SCAN DFPT Γ-point phonons, permittivity and Born charges with their ground state (8 atoms, 4×4×4 k-mesh, further k-points of its own for the field's response): 45 s on 16 vCPUs (Intel Xeon).", "pydefect, finite-size charge corrections, 13 runs: 1 to 4 s each on 4 vCPUs, summing to 39 s.", "Its runs, timed or not, include those on the perfect crystal, and the semilocal search for the defect's structures."]}}